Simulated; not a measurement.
{"formula": "V2Sb", "space_group": "I4/mmm", "property": "magnetic ground state among collinear orders", "method": {"name": "r²SCAN", "program": "dft", "known_error": "On metals of V to Ni other than oxides and halides in our tests, it told rightly whether a magnet has a net moment or is an antiferromagnet in 82 of 96, made strong magnets' net moments 14% too large on average, and gave moments to 13 of 22 that have no magnetic order. Its competing phases and elements may have used any of our builds. Put on one zero, their energies agreed within 0.13 meV per atom in nine of ten, but about one magnetic run in fifty ended in another state."}, "notes": ["The moments are spins alone, and a site's is that within a sphere whose radius is about 0.4 of its atom's shortest bond.", "A label such as V1 counts that element's sites, in the structure's order.", "The values with spin–orbit coupling rest on a further run, with no atom moved and the spins started along c. All the others leave it out.", "Plain r²SCAN's moments in the antiferromagnetic metals that we tested were about right where the measured ones are large, but 1 to 2 μB too high where those are about 2 μB or less. Plain r²SCAN also gives moments, small or large, to many metals that have no magnetic order.", "r²SCAN's large moments on V made several metals' volumes over 5% too large in our tests."], "caution": "Some of these results are doubtful; see the notes after them.", "structure": {"cell": {"a": 4.138, "c": 12.77}, "sites": [["V", "4c", 0, 0.5, 0], ["V", "4e", 0, 0, 0.1283], ["Sb", "4e", 0, 0, 0.3515]], "relaxed_in": "r²SCAN", "starting_structure": "a calculated one from the Open Quantum Materials Database"}, "values": {"magnetic_order": "antiferromagnetic", "kind_of_order_is_decided_in_this_method": true, "net_moment_μB_per_formula_unit": 0.0, "site_moments_μB": {"V1": [1.49, -1.49], "V2": [1.8, -1.8]}, "with_spin_orbit": {"sizes_of_spin_moments_μB": {"V": {"from": 1.47, "to": 1.8}}}, "without_it_on_the_same_k_points": {"sizes_of_spin_moments_μB": {"V": {"from": 1.47, "to": 1.8}}}, "list_of_orders": [{"order": "the ground state's order (spins opposed in all of the V1–V2 pairs at 2.64 Å, none of the V2–V2 pairs at 3.28 Å, all at 4.29 Å and all of the V1–V1 pairs at 6.42 Å)", "energy_meV_per_magnetic_atom": -9.8}, {"order": "spins opposed in all of the V1–V2 pairs at 2.64 Å, none of the V2–V2 pairs at 3.28 Å, none at 4.29 Å and none of the V1–V1 pairs at 6.42 Å", "energy_meV_per_magnetic_atom": 0}, {"order": "spins opposed in half of the V1–V2 pairs at 2.64 Å, all of the V2–V2 pairs at 3.28 Å, all at 4.29 Å and all of the V1–V1 pairs at 6.42 Å", "energy_meV_per_magnetic_atom": 85}]}, "ground_state": {"method": "r²SCAN", "program": "dft", "energy_above_hull_meV_per_atom": 0}, "notes_on_the_results": {"notes": ["By their coarse meshes of k-points, the list's energies can be several meV off.", "Spins are opposed in all of the V1–V2 pairs at 2.64 Å and in none of the V1–V1 pairs at 2.93 Å. The spins form alternating (001) layers, 1.6 to 3.1 Å apart.", "This is the lowest state found from 13 collinear starts. The list's distances and energies, per V, are from rougher runs with fewer k-points, on the structure relaxed from parallel spins. With the two compared states relaxed and with the full k-points, this state lies 11.7 meV per V below the state that parallel spins led to. Some spins of a parallel start turned over by themselves, so there is no relaxed parallel state to compare with. The list leaves out further states, from +97 up."]}}